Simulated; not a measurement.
{"formula": "TaVIr2", "space_group": "P4/mmm", "property": "altermagnetism and spin splitting", "method": {"name": "r²SCAN", "program": "dft", "known_error": "Its classing of a given order agreed with a second analysis for all 137 antiferromagnets in our tests, so it is as sure as the calculated order and structure."}, "notes": ["The values leave out spin–orbit coupling.", "The remaining notes are on the crystal's structure and ground state.", "r²SCAN can give a metal moments that are too large, or that the real one lacks, and can choose the wrong order."], "caution": "The crystal's structure or ground state is in some doubt; see the notes after the results.", "structure": {"cell": {"a": 2.828, "c": 7.383}, "sites": [["Ta", "1a", 0, 0, 0], ["V", "1b", 0, 0, 0.5], ["Ir", "2h", 0.5, 0.5, 0.271]], "relaxed_in": "r²SCAN", "starting_structure": "a calculated one from the Alexandria database"}, "values": {"is_altermagnet": false, "largest_spin_moment_within_a_sphere_μB": 0.83}, "ground_state": {"method": "r²SCAN", "program": "dft", "energy_above_hull_meV_per_atom": 36, "magnetic_order": "antiferromagnetic"}, "notes_on_the_results": {"notes": ["In the calculated order, spins are opposed in 1/4 of the V–V pairs at 2.83 Å and in half at 4.00 Å. The real crystal's pattern can be another.", "It isn't an altermagnet, since a translation takes one spin's atoms to the other's, which makes the two spins' bands the same at every k-point. None of the orders that were searched is one.", "The remaining notes are on the crystal's structure and ground state.", "In its magnetic order, a distortion shifts atoms by up to 0.04 Å, which is averaged out in the structure that is given."]}}